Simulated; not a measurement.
{"formula": "AgInSeS", "space_group": "I2_12_12_1", "property": "point defect", "of": {"defect": "S vacancy"}, "method": {"name": "r²SCAN+rVV10 supercell at one k-point, searched from several starting structures in PBEsol, corrected for its size, and set against HSE06's band edges", "program": "VASP 6.6.1, with our DFT code for the band edges and the permittivity, and pydefect 0.10.1 for the correction", "known_error": "Seven anion vacancies' levels were 0.6 eV from measured ones on average; formation energies were 0.5 eV off for Schottky and Frenkel pairs, nearly all in halides, and a like calculation of neutral oxygen vacancies was 0.8 eV off."}, "notes": ["Charges from +2 to −2 were calculated, in a supercell of 48 atoms whose images lie 11.2 Å apart. There, at one mean-value k-point, away from Γ, VASP relaxed 13 defect structures with PBEsol, and then, with r²SCAN+rVV10, the best at each charge that the defect held. A relaxation stops, often at its first step in the second functional, once it is predicted to gain under 4 meV more in the first or 8 meV in the second, and that gain is counted. One that runs out of steps may have up to 50 meV left. The size correction (after Kumagai and Oba) uses a static permittivity taken as 10.3 to 10.7 by axis. In our DFT code's perturbation theory with r²SCAN a polar vibration is too near zero in frequency to fix the permittivity, and that vibration is taken as real and very soft.", "The remaining notes are on the crystal's structure and ground state.", "r²SCAN+rVV10 puts Cu's and Ag's filled d levels too high, so such a compound's gap is typically 0.6 to 1.1 eV too narrow, and can close."], "caution": "Some of these results are doubtful; see the notes after them.", "values": {"host_band_gap_eV": 1.23, "stable_charges": [2, 0], "further_charges_may_be_stable": true, "transition_levels": [{"charges": "+2/0", "above_valence_band_eV": 0.28, "below_conduction_band_eV": 0.95}], "formation_energy_with_fermi_level_at_valence_band_top_eV": {"+2": 1.05, "0": 1.6, "-1": 2.92}, "formation_energy_with_fermi_level_in_mid_gap_eV": 1.6, "growth_for_these_energies": {"favours_the_defect": "most", "chemical_potentials_from_elements_at_0_K_eV": {"S": -0.5}, "in_equilibrium_with": ["the phases into which the crystal would decompose, in its place", "elemental Ag", "solid Ag₂Se from the Materials Project", "solid AgIn₅S₈ from the Materials Project", "solid AgInSe₂ from the Materials Project"]}, "opposite_growth": {"chemical_potentials_from_elements_at_0_K_eV": {"S": -0.18}, "in_equilibrium_with": ["the phases into which the crystal would decompose, in its place", "solid Ag₂Se from the Materials Project", "solid AgIn₅S₈ from the Materials Project", "solid AgInSe₂ from the Materials Project", "solid AgSe₂ (structure by analogy)"], "adds_to_formation_energy_eV": 0.32}}, "structure": {"cell": {"a": 5.875, "b": 6.081, "c": 11.544}, "sites": [["Ag", "4c", 0, 0.25, 0.1054], ["In", "4c", 0, 0.25, 0.6253], ["Se", "4a", 0.757, 0, 0.25], ["S", "4b", 0.25, 0.9792, 0]], "relaxed_in": "r²SCAN+rVV10", "starting_structure": "a calculated one from the Materials Project"}, "ground_state": {"method": "r²SCAN+rVV10", "program": "our DFT code", "energy_above_hull_meV_per_atom": 5, "magnetic_order": "none"}, "notes_on_the_results": {"notes": ["Aligned by the mean electrostatic potential, HSE06's valence-band top lies 0.40 eV below r²SCAN+rVV10's, and its conduction-band bottom 0.23 eV above r²SCAN+rVV10's, whose gap is 0.60 eV with the supercell's settings. Unless it is said below, a deep level stays put while those edges move, so its depth changes by that edge's shift.", "The level (+2/0) takes more than one electron at once, and there the charge +1 lies at most 0.28 eV higher (which is what a free hole adds to the charge of 0), so the size of any negative U isn't known. No negative state was found to be stable in the gap (though the crossing (0/−1) lies only 0.08 eV inside the conduction band).", "At a charge of +2, its 2 nearest In (at first 2.49 Å away) move about 0.85 Å outwards, and its 2 nearest Ag (at first 2.52 Å away) move about 0.85 Å outwards. At a charge of 0, its 2 nearest In (at first 2.49 Å away) move about 0.5 Å inwards, and its 2 nearest Ag (at first 2.52 Å away) move about 0.7 Å inwards.", "These energies put the crystal 5 meV per atom above its competing phases of other formulas, which is within the functional's error, so it is taken as level with them, which narrows the chemical potentials' range or fixes them.", "That near the valence-band top, and at so high a charge, (+2/0) may not lie in the gap at all, given the error of the correction for the cell's size.", "These numbers aren't settled, and are only for information. With the Fermi level at the valence-band top, the formation energy came out at 4.54 eV at a charge of −2.", "The level (+2/0) lies inside r²SCAN's own valence band, and would leave the gap if it moved with that edge to HSE06's."]}, "run_times": {"this_property": ["Our DFT code, r²SCAN single point, 2 runs (8 atoms): 9 s (48 k-points) and 16 s (200 k-points) on 4 vCPUs (AMD EPYC).", "Our DFT code, r²SCAN single point with band energies, 2 runs (8 atoms, 128 k-points): 13 s (bands at 4 k-points) and 28 s (bands at 115 k-points) on 4 vCPUs (AMD EPYC).", "Our DFT code, HSE06 single point with band energies (8 atoms, 75 k-points, bands at 1 k-point): 75 s on 16 vCPUs (AMD EPYC).", "Our DFT code, r²SCAN single point with band energies (8 atoms, 5×5×5 k-mesh, bands at 4 k-points): 16 s on 4 vCPUs (Intel Xeon 6975P-C).", "Our DFT code, r²SCAN DFPT Γ-point phonons, permittivity and Born charges with their ground state (8 atoms, 200 k-points, further k-points of its own for the field's response): 50 s on 16 vCPUs (AMD EPYC).", "Our DFT code, r²SCAN DFPT Γ-point phonons with their ground state (8 atoms, 720 k-points): 64 s on 16 vCPUs (AMD EPYC).", "pydefect, finite-size charge corrections, 14 runs: 2 to 3 s each on 4 vCPUs, summing to 39 s.", "Its runs, timed or not, include those on the perfect crystal, and any on an element, but not those behind its hull of competing phases."]}}